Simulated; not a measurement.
{"reaction": "[Ga(NO₃)₂(H₂O)₄]⁺ + NO₃⁻ ⇌ [Ga(NO₃)₃(H₂O)₃] + H₂O", "what": "Binding of NO₃⁻, to give Ga(III) with 3 × nitrate, at a net charge of 0", "ligand": {"name": "nitrate", "as_a_neutral_molecule": "HNO₃", "SMILES_without_its_movable_protons,_and_with_its_donors_numbered": "[O-:1][N+]([O-:2])=[O:3]"}, "about": "An equilibrium in water at 25 °C and infinite dilution, of the sort that decides what wet etches, cleans and polishes dissolve and keep in solution. A complex here has one central atom, and is given in its lowest form found, with whatever number of bound waters that has. Ions and ligands are crossed to fill series, so many of these species would really precipitate, polymerise or react further, or form too slowly to be seen, and none of that is considered.", "series": ["Binding of NO₃⁻, to give M(III) with 3 × nitrate, at a net charge of 0", "Binding of L, with a charge of −1, to give Ga(III) with 3 × L, at a net charge of 0", "Binding of NO₃⁻, to give Ga(III) with n × nitrate, at a net charge of +3 − n"], "method": {"solvent": "There are two models of the water, both inside a continuum. The fuller one gives each solute 12 explicit outer waters, beyond any that are bound to its centre. The other has no outer waters. The continuum has no hydrogen bonds, and hydrates small or highly charged ions too weakly, so without outer waters a reaction that neutralises charge is often too favourable by many powers of ten.", "structures": "The learned potential OrbMol-v2, with a cheap continuum and corrections from DFT, searched the number of bound waters, the donors, the protons' places, the shape and the conformation. The lowest forms were then relaxed in B3LYP-D4 by PySCF, in C-PCM water with SMD's radii, with def2-SVP on H to F, def2-TZVP on heavier atoms (less the main groups' f functions), and diffuse functions on N, chalcogens and halogens. They were ranked by their free energy in ωB97M-V, the main method, less 8 kJ/mol for each bound water, which is our estimate of its gain from outer waters. The lowest was given outer waters, as were any close second and any likely form with one or two more bound waters, which may last only among outer ones. The lowest of those was then taken, by that method and the potential's vibrations, or by DFT's own where those were in doubt. It's used in every method. The model with no outer waters uses the form from which that cluster was begun, which needn't be its own lowest. Except under its clusters, a species is described below as it is with no outer waters.", "outer_waters": "The learned potential searched about 250 arrangements of the outer waters on that form, and B3LYP-D4 relaxed the whole of the likeliest cluster in which the solute keeps its protons and ligands. Its vibrations are from one-sided differences of DFT's forces, less the potential's estimate of their anharmonic error. A solute X has the chemical potential of X(H₂O)₁₂, less that of (H₂O)₁₂ at a twelfth of the liquid's concentration. One minimum so stands for the liquid's many arrangements. Bound waters may come off as it relaxes, which leaves more than 12 outer ones, and those further ones are subtracted at water's own chemical potential. The solute's conformation isn't searched again among the waters, so it may keep an inner hydrogen bond that they would really open. A free ligand, or an ion with only water's ligands, usually has the mean of two or three independent searches. Any CCSD(T) value with outer waters is ωB97M-V's, plus what CCSD(T) changes in the reaction without them, in which each proton is for this counted as H₃O⁺ less H₂O. There is none if a species has another form among the waters.", "free_energies": "All methods share the terms for nuclear motion: a rigid rotor with B3LYP-D4's unscaled harmonic vibrations, from differences of its forces, with Grimme's free-rotor entropy for modes under about 100 cm⁻¹. Small imaginary wavenumbers, which waters' nearly free turns often give, count as real. The terms include the spin's multiplicity and the symmetry number, which for a complex and its clusters is that of its donors on the nearest ideal polyhedron, halved if it's chiral and its ligand isn't. A linear complex has the whole molecule's, if that is larger. Other forms, conformers and orbital degeneracy aren't counted. Solutes are at 1 mol/L, and water is the pure liquid.", "energies": "Final energies are single points by PySCF, in the def2-TZVPD basis with density fitting, in SMD's continuum of water at 25 °C, with SMD18's radii for Br and I and at least 2 Å for each metal. Elements past Kr have def2's scalar-relativistic core potentials, and there is no other relativity, no spin–orbit coupling and no counterpoise correction. The second continuum is C-PCM, with 1.2 times the van der Waals radii (1.32 Å for H, and at least 2.4 Å for metals) and no surface tensions. The values in a vacuum are on the same structures. There most ions with two or more negative charges don't bind their last electrons, which only the basis holds in.", "water": "With outer waters, a water molecule's chemical potential is the step from (H₂O)₁₂ to (H₂O)₁₃, by the means of about 16 searches of each. Without them, it's that of one molecule in the continuum, at 55.34 mol/L.", "properties": "Charges, spins and Wiberg's bond orders are of ωB97M-V's orbitals in SMD, in intrinsic atomic orbitals that are built on the free atoms' Hartree–Fock orbitals. The frontier levels are that calculation's too, where the lowest empty one is often a diffuse state, and the dipole is about the centre of mass.", "tests": "Of 464 species that were searched again with twice the starts, 13 came out over 14 kJ/mol lower with outer waters, which is 2.5 powers of ten in a constant, and 13 as much higher. The largest fall was 25 kJ/mol. Of 925 searches of outer waters on ions that had several, 1 ended over 25 kJ/mol above their middle one, or the lower of two. Such a stray is left out, but wouldn't be noticed in a complex with a ligand, which nearly always has only one. In 189 reactions with no outer waters, ωB97M-V/def2-QZVPPD was 2.9 kJ/mol from the main method on average (4.2% of their free energies' mean size). In 189 reactions with no outer waters, ωB97M-V by Psi4 was 0.9 kJ/mol from the main method on average (1.3% of their free energies' mean size).", "runs": "The runs below include those on rival forms, whose warnings needn't apply to the forms that are used."}, "results": [{"model": "with 12 outer waters", "equation": "[Ga(NO₃)₂(H₂O)₄]⁺ + NO₃⁻ ⇌ [Ga(NO₃)₃(H₂O)₃] + H₂O", "known_error": "Against 553 binding constants that were measured, or follow from measured constants, ωB97M-V's values with 12 outer waters were 2.5 powers of ten off on average (50% of their mean size), with a mean error of +1.8. The other methods' average misses were: PBE0-D3(BJ) 3.3, r²SCAN-D4 2.9, CCSD(T) 2.5 (on 131). Between like-charged cases that differ only in the ion or the ligand, the 2741 changes were off by 67% of their measured mean size, and 92% of the 1754 of a power of ten or more had the right sign. Within one oxidation state, the 2708 changes were off by 67% of their measured mean size, and 92% of the 1736 of a power of ten or more had the right sign. The check of ωB97M-V, whose marks were 2 powers of ten, 50% and 85%, was missed. For the 270 with a ligand that we class, like this one, as binding by one donor, the mean error was +0.3, with a standard deviation of 1.9. For the 47 with this case's charges, the mean error was +0.0, with a standard deviation of 2.1. For the 7 with this ion, the mean error was +3.3, with a standard deviation of 3.2. For the 27 with this ligand, the mean error was +0.6, with a standard deviation of 1.5.", "scatter": "Independent searches of one solute's outer waters scatter by about 6 kJ/mol, which here is a standard deviation of about 1.5 in the value.", "log₁₀ K of binding": {"ωB97M-V": -5.4, "PBE0-D3(BJ)": -5.8, "r²SCAN-D4": -5.8}, "agreement": "The 3 methods agree in sign, and span 0.4, or 7% of ωB97M-V's value. They share the structures and the model of the water, whose errors aren't in that spread."}, {"model": "with no outer waters", "equation": "[Ga(NO₃)₂(H₂O)₄]⁺ + NO₃⁻ ⇌ [Ga(NO₃)₃(H₂O)₃] + H₂O", "known_error": "Against 553 binding constants that were measured, or follow from measured constants, ωB97M-V's values with no outer waters were 9.3 powers of ten off on average (185% of their mean size), with a mean error of +9.3. The other methods' average misses were: PBE0-D3(BJ) 10.0, r²SCAN-D4 10.1, LC-ωPBE-D3(BJ) 10.4, CCSD(T) 9.1 (on 188). Between like-charged cases that differ only in the ion or the ligand, the 2741 changes were off by 121% of their measured mean size, and 93% of the 1754 of a power of ten or more had the right sign. Within one oxidation state, the 2708 changes were off by 120% of their measured mean size, and 93% of the 1736 of a power of ten or more had the right sign. The check of ωB97M-V, whose marks were 2 powers of ten, 50% and 85%, was missed. For the 270 with a ligand that we class, like this one, as binding by one donor, the mean error was +6.9, with a standard deviation of 5.1. For the 47 with this case's charges, the mean error was +7.4, with a standard deviation of 4.2. For the 7 with this ion, the mean error was +16.2, with a standard deviation of 8.6. For the 27 with this ligand, the mean error was +2.0, with a standard deviation of 1.7.", "log₁₀ K of binding": {"ωB97M-V": 1.4, "PBE0-D3(BJ)": 1.2, "r²SCAN-D4": 2.0, "LC-ωPBE-D3(BJ)": 0.8}, "agreement": "The 4 methods agree in sign, and span 1.2, or 86% of ωB97M-V's value. They share the structures and the model of the water, whose errors aren't in that spread.", "in_another_continuum": {"ωB97M-V in C-PCM": 5.1}}], "free_energy's_parts_kJ_per_mol": {"ωB97M-V energy in a vacuum": -502.7, "ωB97M-V SMD solvation": 481.6, "B3LYP-D4 nuclear motion, with spin and symmetry": 12.9, "total with no outer waters": -8.2, "ωB97M-V change to the model with outer waters": 39.1, "total with 12 outer waters": 30.9}, "species": [{"species": "[Ga(NO₃)₂(H₂O)₄]⁺", "spin": "singlet", "coordination_number": 6, "shape": "octahedral", "opposite_each_other": ["H₂O and H₂O", "H₂O and H₂O", "O of NO₃ and O of NO₃"], "bonds_to_the_centre": [{"donor": "O of NO₃", "B3LYP-D4_lengths_Å": [2.0, 2.005], "ωB97M-V_bond_orders": [0.43, 0.43]}, {"donor": "H₂O", "B3LYP-D4_lengths_Å": [1.984, 1.99, 2.011, 2.014], "ωB97M-V_bond_orders": [0.41, 0.41, 0.39, 0.39]}], "ωB97M-V_charges_e": {"Ga": 1.36, "NO₃, on average": -0.64, "H₂O, on average": 0.23}, "most_positive_proton": {"on": "O", "ωB97M-V_charge_e": 0.456, "B3LYP-D4_bond_length_Å": 0.974}, "ωB97M-V_levels_eV": {"highest filled": -11.121, "lowest empty": 0.336}, "ωB97M-V_dipole_D": 2.72, "ωB97M-V_SMD_solvation_energy_kJ_per_mol": -407.5, "B3LYP-D4_zero_point_energy_kJ_per_mol": 354.1, "symmetry_number": 8, "searched": {"relaxations by the learned potential": 792, "constitutions ranked by DFT": 34, "forms that DFT began to relax": 17}, "its_clusters_with_outer_waters": [{"hydrogen_bonds_given_to_the_outer_waters": 6, "hydrogen_bonds_taken_from_them": 4, "ωB97M-V_charge_on_them_e": 0.53, "B3LYP-D4_bonds_to_the_centre_Å": {"O of NO₃": [2.027, 2.04], "H₂O": [1.964, 1.974, 1.985, 1.995]}, "ωB97M-V_chemical_potential_less_that_with_no_outer_waters_kJ_per_mol": -70.9}]}, {"species": "NO₃⁻", "spin": "singlet", "ωB97M-V_most_negative_donor's_charge_e": -0.6, "ωB97M-V_levels_eV": {"highest filled": -9.76, "lowest empty": 1.329}, "ωB97M-V_dipole_D": 0.0, "ωB97M-V_SMD_solvation_energy_kJ_per_mol": -255.6, "B3LYP-D4_zero_point_energy_kJ_per_mol": 36.6, "symmetry_number": 6, "searched": {"relaxations by the learned potential": 132, "constitutions ranked by DFT": 1, "forms that DFT began to relax": 1}, "its_clusters_with_outer_waters": [{"hydrogen_bonds_given_to_the_outer_waters": 0, "hydrogen_bonds_taken_from_them": 5, "ωB97M-V_charge_on_them_e": -0.22, "ωB97M-V_chemical_potential_less_that_with_no_outer_waters_kJ_per_mol": 8.0}, {"hydrogen_bonds_given_to_the_outer_waters": 0, "hydrogen_bonds_taken_from_them": 5, "ωB97M-V_charge_on_them_e": -0.22, "ωB97M-V_chemical_potential_less_that_with_no_outer_waters_kJ_per_mol": 6.3}, {"hydrogen_bonds_given_to_the_outer_waters": 0, "hydrogen_bonds_taken_from_them": 6, "ωB97M-V_charge_on_them_e": -0.24, "ωB97M-V_chemical_potential_less_that_with_no_outer_waters_kJ_per_mol": 8.5}]}, {"species": "[Ga(NO₃)₃(H₂O)₃]", "spin": "singlet", "coordination_number": 6, "shape": "octahedral", "opposite_each_other": ["H₂O and H₂O", "H₂O and O of NO₃", "O of NO₃ and O of NO₃"], "bonds_to_the_centre": [{"donor": "O of NO₃", "B3LYP-D4_lengths_Å": [2.005, 2.007, 2.021], "ωB97M-V_bond_orders": [0.43, 0.42, 0.41]}, {"donor": "H₂O", "B3LYP-D4_lengths_Å": [1.987, 1.997, 1.997], "ωB97M-V_bond_orders": [0.4, 0.4, 0.4]}], "ωB97M-V_charges_e": {"Ga": 1.32, "NO₃, on average": -0.64, "H₂O, on average": 0.2}, "most_positive_proton": {"on": "O", "ωB97M-V_charge_e": 0.452, "B3LYP-D4_bond_length_Å": 0.974}, "ωB97M-V_levels_eV": {"highest filled": -10.95, "lowest empty": 0.357}, "ωB97M-V_dipole_D": 12.73, "ωB97M-V_SMD_solvation_energy_kJ_per_mol": -150.6, "B3LYP-D4_zero_point_energy_kJ_per_mol": 331.2, "symmetry_number": 2, "searched": {"relaxations by the learned potential": 308, "constitutions ranked by DFT": 22, "forms that DFT began to relax": 9}, "other_forms": [{"form": "[Ga(NO₃)₃(H₂O)₂]", "spin": "singlet", "shape": "octahedral", "donors": {"O of NO₃": 4, "H₂O": 2}, "free_energy_above_it_with_no_outer_waters_kJ_per_mol": {"ωB97M-V": 5.1, "PBE0-D3(BJ)": 7.9, "r²SCAN-D4": 8.7, "LC-ωPBE-D3(BJ)": 3.5}}], "B3LYP-D4_harmonic_wavenumbers_cm⁻¹": "28 39 40 44 49 56 102 118 138 157 173 178 188 195 208 230 243 248 251 283 308 353 367 384 395 433 452 673 686 711 728 733 739 771 774 776 816 819 820 848 885 907 1067 1077 1087 1310 1320 1333 1510 1511 1515 1592 1596 1601 3391 3392 3472 3749 3750 3752", "B3LYP-D4_atoms_Å": "Ga 0.000 0.000 0.000; O -1.178 1.623 0.081; N -1.087 2.716 -0.612; O -2.031 3.489 -0.567; O -0.064 2.938 -1.273; O 1.149 -1.659 0.100; N 1.146 -2.710 -0.656; O 0.499 -2.709 -1.713; O 1.801 -3.672 -0.285; O -1.671 -1.063 0.315; N -1.979 -1.830 1.315; O -1.342 -1.749 2.374; O -2.912 -2.603 1.160; O 1.648 1.055 -0.401; O 0.352 0.241 1.941; O -0.442 -0.236 -1.934; H 1.360 1.880 -0.858; H 2.289 0.607 -0.981; H 1.285 0.153 2.205; H -0.160 -0.464 2.412; H 0.005 0.384 -2.537; H -0.154 -1.151 -2.179", "its_clusters_with_outer_waters": [{"hydrogen_bonds_given_to_the_outer_waters": 5, "hydrogen_bonds_taken_from_them": 7, "ωB97M-V_charge_on_them_e": 0.32, "B3LYP-D4_bonds_to_the_centre_Å": {"O of NO₃": [1.998, 2.032, 2.057], "H₂O": [1.956, 1.976, 1.988]}, "ωB97M-V_chemical_potential_less_that_with_no_outer_waters_kJ_per_mol": -33.2}], "the_first_cluster's_B3LYP-D4_atoms_Å": "Ga 0.000 0.000 0.000; O -1.163 1.589 0.341; N -1.226 2.701 -0.310; O -2.159 3.457 -0.024; O -0.378 2.967 -1.153; O 0.957 -1.817 -0.103; N 0.913 -2.723 -1.013; O 0.283 -2.530 -2.060; O 1.517 -3.773 -0.794; O -1.713 -1.088 0.103; N -2.897 -0.554 0.103; O -3.557 -0.634 1.145; O -3.320 -0.026 -0.916; O 1.709 0.993 -0.032; O 0.142 -0.198 1.941; O -0.187 0.122 -1.975; H 1.922 1.314 -0.958; H 2.515 0.447 0.266; H 1.038 -0.342 2.378; H -0.540 -0.803 2.399; H 0.576 0.639 -2.382; H -0.125 -0.801 -2.313; O -1.793 0.221 5.291; H -1.398 0.952 4.758; H -1.144 0.034 5.986; O -1.680 -1.547 3.177; H -2.440 -1.327 2.603; H -1.787 -0.988 3.986; O 2.459 -0.461 3.142; H 2.689 0.441 3.503; H 2.512 -1.084 3.882; O -0.841 2.044 3.408; H -0.517 1.291 2.871; H -1.744 2.215 3.049; O 1.206 4.055 -3.388; H 1.842 4.764 -3.200; H 0.512 4.162 -2.715; O 3.058 2.062 3.792; H 2.471 2.523 3.139; H 2.765 2.374 4.661; O -3.415 2.357 2.348; H -3.647 1.441 2.119; H -3.123 2.746 1.500; O 1.371 3.143 1.915; H 0.530 2.933 2.371; H 1.449 2.463 1.217; O 3.757 -0.387 0.769; H 3.422 -0.582 1.677; H 3.764 -1.242 0.309; O 1.927 1.533 -2.606; H 1.765 2.448 -2.943; H 2.667 1.135 -3.129; O 3.954 0.387 -4.022; H 3.697 -0.476 -4.384; H 4.728 0.197 -3.467; O 1.190 -5.842 -2.803; H 1.640 -6.612 -2.423; H 1.302 -5.140 -2.133"}], "run_times": ["a search by a learned potential (OrbMol-v2, with a cheap continuum), with single points by B3LYP-D4 in C-PCM water in PySCF (21 atoms): 334 s on 16 vCPUs (AMD EPYC).", "relaxation of the likeliest forms by B3LYP-D4 in C-PCM water, in PySCF, 3 runs (21 atoms): 568 to 1,718 s each on 8 vCPUs (AMD EPYC, Intel Xeon).", "a search by a learned potential (OrbMol-v2, with a cheap continuum), with single points and forces by B3LYP-D4 in C-PCM water in PySCF, 3 runs (21 to 22 atoms): 282 to 609 s each on 16 vCPUs (AMD EPYC, Intel Xeon).", "a search by a learned potential (OrbMol-v2, with a cheap continuum), with single points by B3LYP-D4 in C-PCM water in PySCF, 2 runs (3 to 4 atoms): 18 to 36 s each on 8 vCPUs (AMD EPYC).", "relaxation of the likeliest forms by B3LYP-D4 in C-PCM water, in PySCF, 2 runs (3 to 4 atoms): 17 to 21 s each on 4 vCPUs (AMD EPYC).", "vibrations by B3LYP-D4 in C-PCM water, in PySCF, 2 runs (3 to 4 atoms): 5 to 14 s each on 4 vCPUs (AMD EPYC, Intel Xeon).", "def2-TZVPD single points in PySCF, in four functionals in SMD water, and in ωB97M-V also in C-PCM and a vacuum, 7 runs (3 to 21 atoms): 11 to 1,429 s each on 4 vCPUs (AMD EPYC, Intel Xeon).", "vibrations by B3LYP-D4 in C-PCM water, in PySCF, 3 runs (19 to 22 atoms): 592 to 1,130 s each on 16 vCPUs (AMD EPYC).", "a search of outer waters by a learned potential (OrbMol-v2, with a cheap continuum), 5 runs (40 to 58 atoms): 620 to 1,582 s each on 32 vCPUs (AMD EPYC, Intel Xeon).", "relaxation with outer waters by B3LYP-D4 in C-PCM water, in PySCF, 4 runs (40 to 57 atoms): 320 to 1,031 s each on 16 vCPUs (AMD EPYC, Intel Xeon).", "vibrations with outer waters by B3LYP-D4 in C-PCM water, in PySCF, 10 runs (40 to 58 atoms): 1,091 to 3,869 s each on 32 vCPUs (AMD EPYC, Intel Xeon).", "def2-TZVPD single points in PySCF, in three functionals in SMD water, 2 runs (57 to 58 atoms): 1,095 to 1,114 s each on 32 vCPUs (AMD EPYC).", "def2-TZVPD single points in PySCF, in three functionals in SMD water, 3 runs (40 atoms): 1,095 to 1,129 s each on 8 vCPUs (Intel Xeon).", "relaxation of the likeliest forms by B3LYP-D4 in C-PCM water, in PySCF (22 atoms): 1,222 s on 16 vCPUs (AMD EPYC).", "def2-TZVPD single points in PySCF, in four functionals in SMD water, and in ωB97M-V also in C-PCM and a vacuum, 4 runs (19 to 22 atoms): 405 to 1,021 s each on 8 vCPUs (AMD EPYC, Intel Xeon).", "relaxation with outer waters by B3LYP-D4 in C-PCM water, in PySCF (58 atoms): 948 s on 32 vCPUs (AMD EPYC)."]}